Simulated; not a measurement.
{"title": "Sn dissolved in Nb₄N₃", "series": ["Guests in Nb₄N₃, between the sites", "Guests in Nb₄N₃, on the N site", "Guests in Nb₄N₃, on the Nb site", "Sn in conducting nitrides, between the sites", "Sn in conducting nitrides, on a metal's site", "Sn in conducting nitrides, on a non-metal's site"], "method": "Plane-wave PAW DFT in our DFT code, in a neutral periodic cell of the ideal crystal, of fixed size, at 0 K, with no zero-point energy or spin–orbit coupling. The learned potentials PET-MAD-S 1.6 and PET-OMat-S 1.0 proposed starting structures, and give none of the values. r²SCAN relaxed them with quicker settings: a 2×2×2 k-mesh, a smearing of 0.2 eV, coarser grids, larger cores for a host's late metals, and plane waves that fade out around 390 eV. r²SCAN's energies are single points at those structures, on a 6×6×6 mesh (interpolated from a coarser one) with that cutoff at 510 eV and a search for lower electronic and magnetic states, and are extrapolated from a smearing of 0.1 eV to none. PBEsol, RPBE and optB86b-vdW gave single points on the coarse mesh, with spin only where r²SCAN has moments and with those structures stretched to each one's own lattice, and take r²SCAN's correction for the mesh.", "definitions": "A solution energy is that of putting one guest atom in the crystal, and is positive where that costs energy. The guest comes from white (β) Sn. A removed host atom goes to a reservoir at either of two limits. Each is where the host meets that pure element (body-centred cubic Nb; N₂ gas) or, if that comes first, where the other element's vacancies cost nothing. Each method has its own limits, which are named as in r²SCAN. These are outer bounds, which ignore antisites, the host's other compounds and any that the guest would form. A relaxation volume is by how much the defect would swell the crystal at a fixed shape (which the bulk modulus also assumes), from the cell's pressure. The strain energy is roughly what that swelling would take off the solution energy, and hasn't been taken off. A route's highest saddle includes the making of any vacancy, and so is its activation energy in equilibrium, along its easiest direction. Routes and sites that aren't listed aren't compared, and may be lower.", "known_errors": "These solution energies haven't been checked against measurements. Interstitials' barriers in compounds haven't been checked against measurements. In compounds, activation energies were on average 51% off the measured ones, and 9 of 10 were too high. That misses our mark for the values. In tests, a final mesh 1.6 times as dense moved 9 solution energies by 0.03 eV on average (0.9% of their size, and 0.06 eV at most). Cells of twice the size moved 15 solution energies by 0.05 eV on average (1.4% of their size, and 0.19 eV at most). VASP in our DFT code's place moved 9 solution energies by 0.01 eV on average (0.3% of their size, and 0.03 eV at most).", "doubts": ["Some of these results are doubtful; see the notes after them."], "host": {"name": "Nb₄N₃", "structure": "Nb₄N₃ type, which is rock salt with ordered vacancies on a quarter of the nitrogen sites", "space_group": "I4/mmm (139)", "r²SCAN lattice constants, Å": [4.396, 4.396, 8.615], "r²SCAN bulk modulus, GPa": 299, "supercell": "112 sites, at least 12.31 Å from their images", "formation energy, eV per atom": {"r²SCAN": -1.13, "PBEsol": -1.17, "RPBE": -0.84, "optB86b-vdW": -1.16}, "r²SCAN mean Bader charges, e": {"Nb": 1.36, "N": -1.82}, "r²SCAN chemical potentials, in eV from the pure elements'": {"Nb-rich (where N vacancies cost nothing)": {"Nb": -0.1, "N": -2.51}, "N-rich (where Nb vacancies cost nothing)": {"Nb": -1.73, "N": -0.34}}}, "sites": {"on the Nb site": {"solution energy, eV": {"against pure Nb": {"r²SCAN": 4.33, "PBEsol": 4.33, "RPBE": 4.19, "optB86b-vdW": 4.3}, "Nb-rich (where N vacancies cost nothing)": {"r²SCAN": 4.23, "PBEsol": 4.32, "RPBE": 4.12, "optB86b-vdW": 4.28}, "N-rich (where Nb vacancies cost nothing)": {"r²SCAN": 2.6, "PBEsol": 2.28, "RPBE": 2.75, "optB86b-vdW": 2.27}}, "agreement": "r²SCAN, PBEsol, RPBE and optB86b-vdW put its value against pure Nb from 4.19 to 4.33 eV, a spread of 3% of r²SCAN's value.", "in r²SCAN": {"guest's nearest atoms' distances, Å": {"N": [2.28, 2.28, 2.34, 2.34]}, "guest's Bader charge, e": 0.71, "guest's Bader volume, Å³": 16.2, "guest's moment, μB": 0.0, "relaxation volume, Å³": 4.6, "those distances in the perfect crystal, Å": {"N": [2.15, 2.15, 2.2, 2.2]}, "guest's distance from the site, Å": 0.0, "largest move of a host atom, Å": 0.14, "strain energy of the fixed cell, eV": 0.01, "atoms around the guest (x y z from it, Å)": "N 0.00 0.00 -2.28; N 0.00 0.00 2.28; N -2.34 0.00 0.00; N 2.34 0.00 0.00; Nb 0.00 -2.19 2.06; Nb 0.00 2.20 2.05; Nb 0.00 -2.20 -2.06; Nb 0.00 2.20 -2.05; Nb 2.22 -2.17 0.00; Nb -2.22 -2.17 0.00; Nb -2.22 2.18 0.00; Nb 2.22 2.18 0.00; Nb -2.21 0.00 2.29; Nb 2.22 0.00 2.29; Nb 2.22 0.00 -2.29; Nb -2.22 0.00 -2.29", "each Wyckoff site's energy over the lowest, with the quicker settings, eV": [["4c", 0.0], ["4e", 0.08]]}}, "on the N site": {"solution energy, eV": {"against pure N": {"r²SCAN": 9.84, "PBEsol": 9.91, "RPBE": 8.99, "optB86b-vdW": 9.74}, "Nb-rich (where N vacancies cost nothing)": {"r²SCAN": 7.33, "PBEsol": 7.19, "RPBE": 7.14, "optB86b-vdW": 7.06}, "N-rich (where Nb vacancies cost nothing)": {"r²SCAN": 9.5, "PBEsol": 9.91, "RPBE": 8.97, "optB86b-vdW": 9.74}}, "agreement": "r²SCAN, PBEsol, RPBE and optB86b-vdW put its value against pure N from 8.99 to 9.91 eV, a spread of 9% of r²SCAN's value.", "in r²SCAN": {"guest's nearest atoms' distances, Å": {"Nb": [2.51, 2.51, 2.51, 2.51, 2.55, 2.55], "N": [3.11, 3.11, 3.11, 3.11, 3.11, 3.11, 3.11, 3.12]}, "guest's Bader charge, e": -0.92, "guest's Bader volume, Å³": 19.3, "guest's moment, μB": 0.0, "relaxation volume, Å³": 21.0, "those distances in the perfect crystal, Å": {"Nb": [2.2, 2.2, 2.2, 2.2, 2.23, 2.23]}, "guest's distance from the site, Å": 0.0, "largest move of a host atom, Å": 0.32, "strain energy of the fixed cell, eV": 0.31, "atoms around the guest (x y z from it, Å)": "Nb -2.51 0.00 0.00; Nb 0.00 2.51 0.00; Nb 0.00 -2.51 0.00; Nb 2.51 0.00 0.00; Nb 0.00 0.00 2.55; Nb 0.00 0.00 -2.55; N -2.22 0.00 -2.18; N 0.00 2.22 2.18; N -2.22 0.00 2.18; N 0.00 2.22 -2.18; N 0.00 -2.22 2.18; N 2.22 0.00 2.18; N 2.22 0.00 -2.18; N 0.00 -2.22 -2.18", "each Wyckoff site's energy over the lowest, with the quicker settings, eV": [["2a", 0.0], ["4d", 1.2]]}}, "added, as an interstitial": {"solution energy, eV": {"r²SCAN": 7.57, "PBEsol": 7.25, "RPBE": 7.29, "optB86b-vdW": 7.16}, "agreement": "r²SCAN, PBEsol, RPBE and optB86b-vdW put it from 7.16 to 7.57 eV, a spread of 5% of r²SCAN's value.", "in r²SCAN": {"form": "The guest lies off the sites, 2.08 Å from the nearest.", "guest's nearest atoms' distances, Å": {"Nb": [2.5, 2.5, 2.52, 2.52, 2.55, 2.55], "N": [3.04, 3.04, 3.05, 3.05, 3.07, 3.13, 3.15, 3.16, 3.17, 3.18, 3.18, 3.21]}, "guest's Bader charge, e": -0.55, "guest's Bader volume, Å³": 17.8, "guest's moment, μB": 0.0, "relaxation volume, Å³": 21.9, "atoms around the guest (x y z from it, Å)": "Nb -0.24 0.16 -2.48; Nb -0.19 0.21 2.48; Nb 2.52 0.05 0.00; Nb -0.06 -2.52 0.00; Nb -0.06 2.55 -0.01; Nb -2.55 0.05 0.01; N 2.12 0.05 -2.17; N 2.13 0.05 2.17; N -0.06 -2.13 2.17; N -0.06 -2.14 -2.17; N 2.17 -2.17 0.00; N 2.17 2.26 0.00; N -2.27 -2.18 0.00; N -0.05 2.30 -2.17; N -0.05 2.32 2.16; N -2.32 0.04 2.17; N -2.34 0.04 -2.15; N -2.28 2.27 0.00", "strain energy of the fixed cell, eV": 0.34}}}, "compared": {"Nb-rich (where N vacancies cost nothing)": {"lowest of these sites": {"r²SCAN": "Nb site", "PBEsol": "Nb site", "RPBE": "Nb site", "optB86b-vdW": "Nb site"}, "each route's highest saddle over the guest on its lowest site, eV": {"as an interstitial": {"r²SCAN": 6.26, "PBEsol": 5.97, "RPBE": 5.82, "optB86b-vdW": 5.86}, "by Nb vacancies": {"r²SCAN": 4.64, "PBEsol": 5.16, "RPBE": 4.21, "optB86b-vdW": 4.93}}, "lowest of these routes": {"r²SCAN": "by Nb vacancies", "PBEsol": "by Nb vacancies", "RPBE": "by Nb vacancies", "optB86b-vdW": "by Nb vacancies"}}, "N-rich (where Nb vacancies cost nothing)": {"lowest of these sites": {"r²SCAN": "Nb site", "PBEsol": "Nb site", "RPBE": "Nb site", "optB86b-vdW": "Nb site"}, "each route's highest saddle over the guest on its lowest site, or in a pair with a vacancy where that lies lower, eV": {"as an interstitial": {"r²SCAN": 9.01, "PBEsol": 9.16, "RPBE": 8.34, "optB86b-vdW": 9.09}, "by Nb vacancies": {"r²SCAN": 4.13, "PBEsol": 4.27, "RPBE": 3.98, "optB86b-vdW": 4.14}}, "such a pair's depth under the lowest site, with its vacancy paid for and with no clusters, eV": {"on Nb sites": {"r²SCAN": 1.12, "PBEsol": 1.15, "RPBE": 1.15, "optB86b-vdW": 1.22}}, "lowest of these routes": {"r²SCAN": "by Nb vacancies", "PBEsol": "by Nb vacancies", "RPBE": "by Nb vacancies", "optB86b-vdW": "by Nb vacancies"}}}, "notes_on_the_results": {"doubts": ["The route by Nb vacancies has doubts, which its own record lists."]}, "run_times": ["r²SCAN relaxation of the perfect supercell, in our DFT code (112 atoms): 61 s on 16 vCPUs (AMD EPYC).", "r²SCAN single points at the full cutoff, on the fine mesh with a search for lower electronic states, and on the coarse mesh, in our DFT code (112 atoms): 877 s on 16 vCPUs (AMD EPYC).", "single points in PBEsol, RPBE, optB86b-vdW, in our DFT code (112 atoms): 143 s on 8 vCPUs (AMD EPYC).", "relaxations of a reference crystal or molecule in each functional, in our DFT code, 8 runs (1 to 7 atoms): 7 to 106 s each on 8 vCPUs (AMD EPYC).", "a search for single sites' forms with the learned potential PET-OMat-S 1.0, which only proposes structures, 2 runs (112 atoms): 134 to 181 s each on 4 vCPUs (AMD EPYC).", "r²SCAN relaxations of one site, in our DFT code, 2 runs (112 atoms): 199 to 303 s each on 8 vCPUs (AMD EPYC 9755, Intel Xeon 6975P-C).", "r²SCAN single points at the full cutoff, on the fine mesh with a search for lower electronic states, and on the coarse mesh, in our DFT code, 6 runs (112 to 113 atoms): 39 to 55 s each on one H100.", "single points in PBEsol, RPBE, optB86b-vdW, in our DFT code, 3 runs (112 to 113 atoms): 11 to 24 s each on one H100.", "a search for forms and paths with the learned potential PET-OMat-S 1.0, which only proposes structures, 2 runs (113 atoms): 1,227 to 2,096 s each on 8 vCPUs (AMD EPYC, Intel Xeon).", "a stretch of the search for the lowest path, which is many r²SCAN relaxations and elastic bands, in our DFT code, 3 runs (113 atoms): 269 to 438 s each on one H100.", "a search for forms and paths with the learned potential PET-MAD-S 1.6, which only proposes structures (113 atoms): 6,557 s on 8 vCPUs (AMD EPYC)."]}